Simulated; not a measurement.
{"formula": "K3LuCl6", "space_group": "R-3", "property": "refractive index and optical absorption", "method": {"name": "r²SCAN+rVV10 by independent particles, moved to HSE06's gap, without excitons, local fields, phonons or spin–orbit coupling", "program": "dft", "known_error": "In our tests on 54 crystals with direct gaps over 1.2 eV, it missed the refractive index measured below the gap by 3% on average, while Abbe numbers were about a quarter too high, and absorption near the edge was often only half the measured."}, "notes": ["The onsets rest on HSE06's gap, which is too narrow in such halides, and leave out excitons, which lower a real edge and so take back part of that error. In our tests on five, that gap lay from 1.5 eV under the measured edge of absorption to 0.3 above it.", "The remaining notes are on the crystal's structure and ground state.", "The gap of a halide in r²SCAN+rVV10 is typically 25 to 35% too narrow, by our tests."], "values": {"refractive_index_at_long_wavelengths": 1.61, "electronic_permittivity": 2.58, "refractive_index_at_589_nm": 1.63, "refractive_index_at_589_nm_by_polarisation": {"across c": 1.63, "along c": 1.62}, "birefringence_at_long_wavelengths": 0.003, "birefringence_at_589_nm": 0.003, "abbe_number": 45, "onset_of_direct_absorption_at_1_per_μm_eV": 6.82, "onset_above_band_gap_eV": 0.15, "onset_of_direct_absorption_at_10_per_μm_eV": 7.2, "direct_absorption_at_589_nm_per_μm": 0, "efficiency_of_an_ideal_solar_cell_0.5_μm_thick_by_direct_absorption_percent": 0.0}, "structure": {"cell": {"a": 7.732, "c": 17.858}, "sites": [["K", "3a", 0, 0, 0], ["K", "6c", 0, 0, 0.2733], ["Lu", "3b", 0, 0, 0.5], ["Cl", "18f", 0.0402, 0.2892, 0.584]], "relaxed_in": "r²SCAN+rVV10", "starting_structure": "a calculated one from the Alexandria database"}, "ground_state": {"method": "r²SCAN+rVV10", "program": "dft", "energy_above_hull_meV_per_atom": 25, "magnetic_order": "none"}, "notes_on_the_results": {"notes": ["Every transition is moved up by 0.80 eV, which makes the least direct gap 6.67 eV, as in HSE06. That is also its band gap.", "The transition across r²SCAN+rVV10's least direct gap, at Γ, is allowed: its Kane energy 2|p|²/m is 1.10 eV, as a mean over polarisations (0.00 across c and 3.3 along c).", "Some polarisation reaches 1 per μm at 6.72 eV, and at 6.83 eV all of them do, a spread of 0.11 eV. By axis, it is first reached at 6.83 eV across c and 6.72 eV along c.", "Up to 14 eV, the mean ε₂, smoothed by 0.1 eV, has peaks of 4.9 at 7.8 eV and 4.3 at 10.3 eV.", "The remaining notes are on the crystal's structure and ground state.", "The crystal lies 25 meV per atom above another structure of this formula, one built by analogy with a form of K₃TmCl₆, in space group P2_1/c."]}, "run_times": {"this_property": ["HSE06 single point with band energies (10 atoms, 3×3×3 k-mesh, bands at 3 k-points): 10 s on 16 vCPUs (AMD EPYC).", "r²SCAN+rVV10 single point with independent-particle optics (10 atoms, 4×4×4 k-mesh, 111 bands, k·p interpolation between the k-points): 41 s on 4 vCPUs (Intel Xeon).", "r²SCAN+rVV10 single point with independent-particle optics (10 atoms, 4×4×4 k-mesh, 1 k-point for the optics, 39 empty bands): 28 s on 4 vCPUs (Intel Xeon).", "Together these used 7.3 vCPU-minutes."]}}